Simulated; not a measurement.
{"formula": "NaNi4(CO3)3(OH)3·3H2O", "space_group": "P6_3", "property": "magnetic ordering temperature, exchange couplings and magnons", "method": {"name": "r²SCAN+U+rVV10 (U = 2.4 eV on Ni) fit to collinear orders' energies, with a classical Monte Carlo", "program": "The DFT code and UppASD 6.0.2", "known_error": "On oxides and fluorides with a U it was mostly too low, and came within a quarter of the measured ordering temperature for 7 of 9 in our first test but only 1 of 11 in a second, where it gave 0.1 to 2 times the measured one, and it was far too high for a ferromagnetic iodide."}, "notes": ["These values belong to the calculated collinear order, which may well not be the real one, and another order would have others.", "The couplings are from the energies of collinear orders, with the relaxed crystal held. 12 runs were made, in cells of up to 128 atoms. The k-meshes have 12 to 36 points.", "The model leaves out anisotropy, which can hold a collinear order against a small gain.", "The Curie–Weiss temperature is much rougher than an ordering temperature, and can have the wrong sign where couplings compete.", "A coupling's neighbours are the number of such pairs that an atom of its first site has, on average.", "With the same couplings, quantum spins S would have mean-field and Curie–Weiss temperatures (S + 1)/S times as large as these classical ones.", "With a U the couplings and magnons may still be too strong. Classical spins order too low, which can hide that in the temperature.", "An element's sites are numbered as they come in the structure.", "The remaining notes are on the crystal's structure and ground state.", "In our tests on oxides of divalent Mn or Ni, the gap in r²SCAN with a U was mostly too narrow, by up to 1.8 eV.", "r²SCAN+U+rVV10 can choose the wrong magnetic order, or give one to a crystal that really has none."], "values": {"neel_temperature_K": null, "mean_field_temperature_K": null, "curie_weiss_temperature_K": -27, "model_keeps_the_order": false, "magnon_bandwidth_meV": null, "mean_spins_with_what_they_induce_μB": {"Ni1": 2.0, "Ni2": 2.0}, "chief_couplings": [{"pair": "Ni1–Ni2", "distance_Å": 3.02, "neighbours": 3, "spins": "parallel", "J_meV": 1.68}, {"pair": "Ni1–Ni2", "distance_Å": 3.8, "neighbours": 3, "spins": "opposed", "J_meV": -6.19}, {"pair": "Ni1–Ni2", "distance_Å": 4.76, "neighbours": 3, "spins": "opposed", "J_meV": 0.3}, {"pair": "Ni2–Ni2", "distance_Å": 3.04, "neighbours": 2, "spins": "opposed", "J_meV": 2.04}, {"pair": "Ni2–Ni2", "distance_Å": 5.1, "neighbours": 2, "spins": "parallel", "J_meV": 0.05}, {"pair": "Ni2–Ni2", "distance_Å": 5.18, "neighbours": 2, "spins": "parallel", "J_meV": 0.07}, {"pair": "Ni2–Ni2", "distance_Å": 5.84, "neighbours": 2, "spins": "opposed", "J_meV": -2.59}]}, "structure": {"cell": {"a": 10.271, "c": 6.052}, "sites": [["Na", "2a", 0, 0, -0.0029], ["Ni", "2b", "1/3", "2/3", 0.2364], ["Ni", "6c", 0.0024, 0.4878, 0.1247], ["H", "6c", 0.0283, 0.2396, 0.2193], ["H", "6c", 0.083, 0.8048, 0.2434], ["H", "6c", 0.1628, 0.4437, 0.4415], ["C", "6c", 0.2175, 0.7816, 0.8669], ["O", "6c", 0.086, 0.4217, 0.8662], ["O", "6c", 0.0923, 0.1965, 0.2492], ["O", "6c", 0.139, 0.5187, 0.3892], ["O", "6c", 0.1369, 0.7343, 0.6934], ["O", "6c", 0.1823, 0.702, 0.0453]], "relaxed_in": "r²SCAN+U+rVV10 (U = 2.4 eV on Ni)", "starting_structure": "a measured one from the Crystallography Open Database"}, "ground_state": {"method": "r²SCAN+U+rVV10", "program": "dft", "energy_above_hull_meV_per_atom": 6, "magnetic_order": "antiferromagnetic"}, "notes_on_the_results": {"notes": ["They are fitted to E = −Σ J e·e over pairs of unit vectors, so a positive J favours parallel spins. There are 7 couplings, out to 5.8 Å, which take in those of longer bonds. The fit has no separate term for one bond within that reach, at 5.84 Å, so its coupling is either missing or taken in by others. The fit misses the energies by 0.01 meV per spin, where those energies span 11 meV per spin.", "All of one atom's couplings add up to: Ni1 +22.7, Ni2 +8.90 meV. In such a sum each counts as positive where it favours this order. In the model, parallel spins lie 9.7 meV per spin above this order, with the structure held.", "Cooled in UppASD, the model ends in a spiral or canted state, 0.11 meV per spin below this order. That gain is 1.8% of the cooled state's energy. In that state the Ni2–Ni2 pairs at 3.04 Å that are opposed in this order have a mean cosine of −0.07, and the Ni1–Ni2 pairs at 3.80 Å that are opposed in this order have a mean cosine of −0.85.", "In a classical Monte Carlo (UppASD) the cooled state orders at 12 K, against 53 K in mean field. Since that state isn't the collinear order that was calculated, neither of its temperatures is given as a value."]}, "run_times": {"this_property": ["r²SCAN+U+rVV10 single point, 12 runs (spin-polarised): from 25 s (64 atoms, 36 k-points) to 54 s (128 atoms, 12 k-points) on 16 vCPUs (AMD EPYC), summing to 8.3 min.", "UppASD, classical Heisenberg Monte Carlo temperature scan with the model's ground state (8 spins and 42 couplings per cell, supercells of some thousands of spins): 58 s on 16 vCPUs (AMD EPYC).", "Together these used 2.5 vCPU-hours."]}}